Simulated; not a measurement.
{"material": "amorphous SiO₂/largely crystalline HfO₂ with an oxide layer of 50% In and 50% Nd", "family": "dipole layers between amorphous silica and largely crystalline hafnia", "design": {"dopant": "Nd", "codopant": "In", "share": 50}, "added_cations_1e14_per_cm2": {"In": 3.63, "Nd": 3.63}, "method": "Learned potentials made this structure. NEP89 quenched the two films, and PET-MAD relaxed them, and then, with every mass set to 25 u, melted the middle of the stack at 5000 K, held it at 3200 K for 4.5 ps, cooled it to 1400 K in 9 ps and then to 100 K, and relaxed it. r²SCAN in our DFT code at 500 eV (PAW, Γ point, dipole correction) then relaxed it for up to 12 steps, towards 0.12 eV/Å. Atoms tagged 0 stayed where the potentials put them, and those tagged 2 moved as one body. The undoped stacks' and crystalline oxides' values were calculated beforehand in our DFT code, with the same PAW files. A threshold shift is the vacuum step of a blank, which is the same stack with a layer of HfO₂, less this stack's. The learned potential is poor for open 4f shells, so it melted La in place of Nd, and only the DFT relaxation tells the two apart. There Nd is trivalent, with its 4f electrons held in the core, so their levels are left out of the gap.", "check_against_measurements": "This method missed its check: for six elements, differences between mean shifts were 0.32 V off, where 0.25 was allowed and predicting no change gives 0.44. That supports a large change's direction, and not its size. The other quantities are unchecked. No measured shift was compared for In. No measured shift was compared for Nd.", "limits": "There is no silicon channel, gate metal or fixed charge, and the layer was put at the interface by hand. The potentials have no explicit long-range electrostatics. PET-MAD's energies favour large dipoles more than r²SCAN's do, so it probably exaggerates differences between layers. The slab's free faces can set its gap. The melt's height is fixed by an assumed volume for each oxide, which the added thickness mostly repeats.", "note": "This is one small glass. Its step scatters from glass to glass by 0.6 to 1.2 V, depending on the layer, so only the mean of many is a prediction. A state's shares are as our DFT code divides it among the atoms, and another division would give other shares.", "caution": "Some of these results are doubtful; see the notes after them.", "zero_of_the_shifts": "The blank only adds HfO₂ to HfO₂, which should shift nothing, yet its vacuum step lies 0.26 ± 0.05 V from that of the stack with no layer, for an unknown cause. So the zero of these shifts is unsure by about that much, and those from the blank were mostly more negative than the measured ones.", "threshold_shift_of_all_cells_V": {"mean": -0.443, "standard_error": 0.072, "cells": 127, "mean_from_the_stack_with_no_layer": -0.181}, "r2SCAN": {"vacuum_step_hafnia_less_silica_eV": -1.397, "slab_gap_eV": 3.018, "highest_filled_state_shares": {"O": 0.95, "Si": 0.0, "Hf": 0.04, "In": 0.0, "Nd": 0.0}, "lowest_empty_state_shares": {"O": 0.52, "Si": 0.04, "Hf": 0.01, "In": 0.38, "Nd": 0.04}, "threshold_shift_V": 0.102, "largest_force_left_eV_per_angstrom": 0.312, "dopants": {"In": {"effective_coordination_number": 4.9, "oxygen_bond_angstrom": 2.152, "share_of_its_oxygens_on_Si": 0.35, "share_of_its_oxygens_on_Hf": 0.7}, "Nd": {"effective_coordination_number": 4.95, "oxygen_bond_angstrom": 2.35, "share_of_its_oxygens_on_Si": 0.56, "share_of_its_oxygens_on_Hf": 0.56}}, "Si_O_Si_bridges": 40, "oxygens_on_one_Si": 16, "O_O_bonds": 0}, "structure_from_the_learned_potentials": {"cell_angstrom": [10.5, 10.5, 29.0], "elements": "O O Si O O O O Si O O O Si O O O Si O Si Si O O O O O O O Si O Si Si O O O Si O O Si O Si O Si O O O O Si O O Si O Si O O O O Si O O Si O O Si Si O O Si Si O Si Si O O O O Hf O O O O O O O O O Hf Hf O Hf Hf O O Hf O Hf O O O Hf O Hf Hf O O O O O O Hf Hf O O O Hf Hf O O Hf O Hf O O Hf O O O Hf O O O O Hf Hf O Hf O O O Hf O O O O Hf Hf In In Nd Nd O O In O O Nd O O O Nd O O O O In O", "tags": "10001001100001100100101100100110101011111001100111110011100001001111001122121112221222121112211211212121222122111212121122221221111222112111212111111111111111111111", "positions_angstrom": [[6.941, 0.016, 7.979], [10.329, 9.98, 5.386], [3.38, 1.358, 6.089], [6.757, 5.049, 8.282], [0.924, 9.306, 9.745], [6.169, 8.656, 5.585], [4.841, 9.188, 7.768], [5.853, 8.577, 13.26], [6.165, 4.272, 11.015], [3.032, 5.545, 5.16], [8.821, 7.913, 5.461], [7.364, 7.682, 6.129], [7.902, 3.769, 6.313], [7.43, 6.629, 15.711], [2.924, 2.499, 10.325], [0.332, 0.782, 6.204], [10.494, 8.426, 7.494], [4.0, 2.188, 9.134], [10.331, 9.633, 8.583], [9.469, 2.91, 8.31], [9.454, 4.102, 10.746], [4.723, 3.605, 8.91], [4.847, 6.213, 9.834], [4.913, 0.924, 9.638], [10.488, 4.592, 6.605], [1.016, 7.548, 5.195], [10.3, 3.432, 9.571], [3.54, 8.05, 5.823], [9.413, 3.357, 6.749], [4.207, 7.144, 11.059], [1.153, 2.692, 12.425], [0.295, 0.471, 7.807], [0.383, 1.995, 10.15], [10.304, 8.426, 5.863], [5.453, 7.715, 11.944], [1.853, 0.997, 5.768], [1.898, 9.213, 11.035], [7.395, 8.24, 13.747], [6.95, 0.965, 13.214], [1.767, 1.63, 17.84], [1.678, 1.812, 11.13], [9.912, 2.078, 5.882], [6.963, 6.157, 5.825], [7.034, 9.26, 16.256], [0.91, 4.528, 9.082], [3.625, 4.202, 5.926], [1.872, 6.428, 7.326], [3.288, 8.438, 10.583], [7.525, 9.13, 8.696], [6.334, 9.113, 9.819], [5.653, 4.818, 9.53], [2.129, 0.306, 11.442], [3.558, 1.579, 7.696], [3.666, 2.724, 5.237], [5.947, 2.205, 12.808], [5.548, 10.187, 8.838], [5.975, 10.189, 13.0], [4.324, 0.111, 5.622], [2.386, 6.914, 5.842], [5.187, 4.408, 6.294], [7.48, 7.823, 7.728], [7.833, 8.161, 15.316], [4.714, 9.126, 6.166], [2.556, 3.998, 7.15], [1.314, 8.57, 12.389], [1.694, 0.946, 16.315], [6.205, 3.817, 12.606], [7.508, 1.14, 14.765], [6.7, 4.818, 6.671], [1.29, 4.928, 7.562], [4.794, 8.147, 14.403], [8.933, 9.506, 9.335], [6.451, 5.755, 23.775], [1.201, 8.509, 22.015], [3.031, 3.284, 18.725], [1.193, 5.781, 21.823], [8.212, 7.424, 18.252], [1.425, 4.417, 18.234], [7.769, 3.998, 13.167], [4.705, 8.51, 22.003], [4.704, 0.535, 21.818], [6.451, 0.504, 23.771], [9.36, 8.782, 15.502], [2.949, 5.756, 23.769], [9.954, 9.628, 22.312], [8.199, 1.792, 23.408], [2.797, 7.143, 19.407], [8.2, 7.04, 23.405], [1.277, 0.54, 19.704], [8.148, 1.988, 17.562], [6.51, 1.902, 19.708], [4.701, 1.793, 23.402], [4.7, 3.259, 22.012], [4.718, 0.647, 19.658], [6.44, 4.594, 20.124], [9.951, 8.193, 23.84], [6.076, 3.715, 16.239], [8.101, 5.994, 19.715], [6.449, 8.196, 23.827], [4.641, 6.131, 19.679], [4.701, 7.045, 23.396], [9.962, 7.156, 20.174], [6.449, 2.946, 23.836], [6.364, 7.116, 19.965], [1.197, 3.256, 22.012], [9.948, 5.751, 23.775], [8.207, 8.505, 22.015], [1.335, 5.559, 16.391], [9.946, 4.375, 22.305], [9.948, 2.944, 23.833], [3.065, 4.615, 15.715], [9.946, 9.886, 20.231], [8.271, 0.79, 19.688], [2.947, 4.377, 22.305], [4.835, 7.317, 17.856], [2.954, 8.195, 23.826], [3.036, 8.626, 17.886], [9.954, 0.503, 23.784], [9.91, 8.425, 18.661], [1.172, 9.457, 18.398], [2.948, 2.945, 23.832], [2.954, 9.628, 22.301], [8.206, 0.53, 21.827], [4.702, 5.78, 21.82], [9.912, 4.634, 20.07], [1.199, 1.792, 23.404], [2.955, 0.504, 23.769], [10.068, 1.82, 19.562], [8.303, 1.026, 12.311], [6.518, 9.939, 20.078], [8.601, 0.369, 16.26], [6.451, 4.377, 22.306], [8.197, 3.252, 22.012], [1.198, 7.042, 23.404], [2.931, 4.688, 20.237], [4.594, 2.14, 17.941], [8.198, 5.78, 21.823], [1.109, 5.923, 19.717], [8.024, 4.629, 18.093], [3.022, 9.886, 20.135], [1.196, 0.534, 21.823], [8.593, 10.02, 18.146], [6.457, 9.628, 22.301], [6.374, 3.414, 18.377], [6.468, 8.634, 18.318], [4.32, 2.84, 15.766], [2.483, 4.65, 13.207], [4.859, 6.333, 15.733], [5.057, 4.477, 13.574], [0.963, 6.052, 14.497], [9.87, 3.41, 18.244], [10.256, 4.188, 16.306], [2.584, 1.908, 15.317], [8.159, 4.471, 15.488], [0.079, 0.831, 15.936], [4.61, 4.629, 18.297], [2.979, 1.89, 20.086], [1.206, 8.471, 14.574], [2.354, 9.952, 16.214], [3.247, 6.173, 11.933], [4.644, 9.871, 18.108], [2.614, 7.299, 16.343], [9.314, 2.745, 12.197], [0.48, 6.793, 17.843]]}, "structure_after_r2SCAN": {"cell_angstrom": [10.5, 10.5, 29.0], "elements": "O O Si O O O O Si O O O Si O O O Si O Si Si O O O O O O O Si O Si Si O O O Si O O Si O Si O Si O O O O Si O O Si O Si O O O O Si O O Si O O Si Si O O Si Si O Si Si O O O O Hf O O O O O O O O O Hf Hf O Hf Hf O O Hf O Hf O O O Hf O Hf Hf O O O O O O Hf Hf O O O Hf Hf O O Hf O Hf O O Hf O O O Hf O O O O Hf Hf O Hf O O O Hf O O O O Hf Hf In In Nd Nd O O In O O Nd O O O Nd O O O O In O", "tags": "10001001100001100100101100100110101011111001100111110011100001001111001122121112221222121112211211212121222122111212121122221221111222112111212111111111111111111111", "positions_angstrom": [[6.965, 0.002, 7.967], [10.329, 9.98, 5.386], [3.38, 1.358, 6.089], [6.757, 5.049, 8.282], [0.953, 9.268, 9.687], [6.169, 8.656, 5.585], [4.841, 9.188, 7.768], [6.05, 8.378, 13.092], [6.282, 4.098, 10.916], [3.032, 5.545, 5.16], [8.821, 7.913, 5.461], [7.364, 7.682, 6.129], [7.902, 3.769, 6.313], [7.635, 6.389, 15.292], [2.997, 2.517, 10.366], [0.332, 0.782, 6.204], [10.494, 8.426, 7.494], [4.031, 2.182, 9.125], [10.331, 9.633, 8.583], [9.469, 2.91, 8.31], [9.576, 3.991, 10.792], [4.723, 3.605, 8.91], [4.858, 6.11, 9.797], [4.949, 0.925, 9.62], [10.488, 4.592, 6.605], [1.016, 7.548, 5.195], [10.357, 3.388, 9.549], [3.54, 8.05, 5.823], [9.413, 3.357, 6.749], [4.23, 7.06, 10.991], [1.178, 2.48, 12.381], [0.295, 0.471, 7.807], [0.494, 1.93, 10.037], [10.304, 8.426, 5.863], [5.533, 7.598, 11.783], [1.853, 0.997, 5.768], [1.979, 9.135, 10.921], [7.651, 8.076, 13.359], [7.1, 0.735, 12.98], [2.171, 1.221, 17.367], [1.75, 1.7, 11.048], [9.912, 2.078, 5.882], [6.963, 6.157, 5.825], [7.422, 9.024, 15.88], [0.938, 4.513, 9.078], [3.625, 4.202, 5.926], [1.872, 6.428, 7.326], [3.345, 8.344, 10.456], [7.546, 9.124, 8.702], [6.35, 9.118, 9.815], [5.697, 4.759, 9.51], [2.292, 0.223, 11.264], [3.558, 1.579, 7.696], [3.666, 2.724, 5.237], [6.025, 2.021, 12.886], [5.576, 10.178, 8.825], [6.067, 10.004, 12.887], [4.324, 0.111, 5.622], [2.386, 6.914, 5.842], [5.187, 4.408, 6.294], [7.48, 7.823, 7.728], [8.115, 7.896, 14.908], [4.714, 9.126, 6.166], [2.556, 3.998, 7.15], [1.388, 8.522, 12.262], [2.142, 0.545, 15.84], [6.359, 3.622, 12.48], [7.937, 0.842, 14.384], [6.7, 4.818, 6.671], [1.29, 4.928, 7.562], [5.157, 7.848, 14.31], [8.947, 9.496, 9.349], [6.866, 5.315, 23.319], [1.616, 8.069, 21.559], [3.449, 2.86, 18.22], [1.608, 5.341, 21.367], [8.602, 7.032, 17.824], [1.81, 3.993, 17.804], [7.899, 3.77, 13.038], [5.12, 8.071, 21.547], [5.118, 0.096, 21.362], [6.866, 0.065, 23.315], [9.687, 8.373, 15.099], [3.364, 5.316, 23.313], [10.369, 9.189, 21.856], [8.614, 1.352, 22.952], [3.173, 6.712, 18.978], [8.615, 6.601, 22.949], [1.685, 0.12, 19.242], [8.563, 1.597, 17.164], [6.923, 1.484, 19.255], [5.116, 1.354, 22.946], [5.115, 2.82, 21.556], [5.138, 0.265, 19.197], [6.84, 4.156, 19.669], [10.366, 7.754, 23.384], [6.484, 3.413, 15.8], [8.495, 5.583, 19.277], [6.864, 7.756, 23.371], [5.028, 5.707, 19.244], [5.116, 6.606, 22.94], [10.36, 6.727, 19.758], [6.864, 2.506, 23.38], [6.766, 6.68, 19.534], [1.612, 2.817, 21.556], [10.363, 5.312, 23.319], [8.622, 8.066, 21.559], [1.683, 5.146, 16.015], [10.361, 3.936, 21.849], [10.362, 2.504, 23.377], [3.355, 4.194, 15.294], [10.36, 9.463, 19.796], [8.682, 0.38, 19.258], [3.362, 3.937, 21.849], [5.222, 6.94, 17.475], [3.369, 7.756, 23.37], [3.452, 8.252, 17.484], [10.369, 0.064, 23.328], [10.306, 8.01, 18.254], [1.558, 9.034, 17.948], [3.363, 2.505, 23.376], [3.369, 9.188, 21.845], [8.621, 0.09, 21.371], [5.117, 5.341, 21.364], [10.304, 4.194, 19.623], [1.614, 1.352, 22.948], [3.37, 0.064, 23.313], [10.493, 1.394, 19.124], [8.215, 0.934, 11.837], [6.95, 9.516, 19.629], [9.03, 0.029, 15.865], [6.866, 3.937, 21.85], [8.612, 2.813, 21.556], [1.613, 6.603, 22.948], [3.346, 4.239, 19.775], [5.04, 1.745, 17.492], [8.613, 5.34, 21.367], [1.509, 5.497, 19.287], [8.412, 4.251, 17.641], [3.43, 9.449, 19.653], [1.611, 0.094, 21.367], [9.059, 9.639, 17.711], [6.872, 9.189, 21.845], [6.757, 3.003, 17.913], [6.863, 8.234, 17.884], [4.799, 2.488, 15.069], [2.641, 4.371, 12.945], [5.138, 5.91, 15.406], [5.166, 4.284, 13.363], [1.182, 5.703, 14.17], [10.276, 2.98, 17.802], [10.61, 3.758, 15.868], [3.042, 1.485, 14.85], [8.527, 4.337, 15.22], [0.526, 0.374, 15.46], [5.005, 4.257, 17.822], [3.394, 1.47, 19.6], [1.454, 8.102, 14.378], [2.778, 9.539, 15.8], [3.29, 6.14, 11.914], [5.06, 9.498, 17.665], [2.972, 6.858, 15.99], [9.444, 2.489, 12.103], [0.816, 6.364, 17.43]]}, "notes_on_the_results": {"known_limit": "Where our DFT code holds a lanthanide's 4f shell in the core, it uses pslibrary's PAW files with an added f projector. That projector was set by agreement with VASP, so a repeat in VASP isn't wholly independent. "}, "run_times": ["melt and quench of 2 cells with the learned potential PET-MAD, 64 runs (164 atoms): 2,757 to 4,960 s each on 4 vCPUs (AMD EPYC, Intel Xeon).", "r²SCAN relaxation in our DFT code, 127 runs (164 atoms): 118 to 1,465 s each on 16 vCPUs (AMD EPYC, Intel Xeon).", "HSE06 single point in our DFT code, 4 runs (164 atoms): 840 to 1,235 s each on 16 vCPUs (Intel Xeon)."]}